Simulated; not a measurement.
{"formula": "Sr2InGaSe5", "space_group": "Cmc2_1", "property": "effective masses", "method": {"name": "r²SCAN+rVV10 without spin–orbit coupling or phonons, as the bare bands' conductivity masses, averaged over each edge's carriers at 300 K", "program": "The DFT code and BoltzTraP2 26.3.1", "known_error": "In our tests against HSE06 with spin–orbit coupling, r²SCAN's mean masses were 8% off for the electrons of 12 semiconductors and 13% off for the holes of nine, which were mostly too light."}, "notes": ["A carrier's mass is the harmonic mean over directions.", "The distance to the next band is the least at one k-point, among the states within 0.1 eV of the edge.", "Spin–orbit coupling on its heavy atoms can change the masses markedly.", "Coordinates of k are in the reciprocal axes of the conventional cell.", "The remaining notes are on the crystal's structure and ground state.", "The gap in r²SCAN+rVV10 is typically 20 to 30% too narrow, by our tests."], "values": {"electron_mass_mₑ": 0.38, "electron_masses_by_direction_mₑ": {"along a": 0.18, "along c": 0.62, "along b": 1.6}, "electron_density_of_states_mass_mₑ": 0.54, "effective_density_of_conduction_states_at_300_K_per_cm3": 9.9e+18, "conduction_bottom_at": "zone-boundary point k = (0, 1, 0)", "distance_to_the_next_conduction_band_eV": 0.22, "hole_mass_mₑ": 1.4, "hole_masses_by_direction_mₑ": {"along c": 0.94, "along a": 1.5, "along b": 2.4}, "hole_density_of_states_mass_mₑ": 1.8, "effective_density_of_valence_states_at_300_K_per_cm3": 5.9e+19, "valence_top_at": "Γ", "distance_to_the_next_valence_band_eV": 0.0}, "structure": {"cell": {"a": 4.013, "b": 18.868, "c": 12.443}, "sites": [["Sr", "4a", 0, 0.1136, 0], ["Sr", "4a", 0, 0.1208, 0.3735], ["In", "4a", 0, 0.2213, 0.6537], ["Ga", "4a", 0, 0.4385, 0.2368], ["Se", "4a", 0, 0.0453, 0.627], ["Se", "4a", 0, 0.2835, 0.0059], ["Se", "4a", 0, 0.3155, 0.3011], ["Se", "4a", 0, 0.3581, 0.6839], ["Se", "4a", 0, 0.4974, 0.404]], "relaxed_in": "r²SCAN+rVV10", "starting_structure": "a calculated one from the Alexandria database"}, "ground_state": {"method": "r²SCAN+rVV10", "program": "dft", "energy_above_hull_meV_per_atom": 19, "magnetic_order": "none"}, "run_times": {"this_property": ["r²SCAN+rVV10 single point with band energies, 6 runs (18 atoms, 20 k-points): from 14 s (bands at 28 k-points) to 1.9 min (bands at 320 k-points) on 16 vCPUs (AMD EPYC), summing to 6.6 min.", "r²SCAN+rVV10 single point with band energies (18 atoms, 20 k-points, bands at 1 k-point): 13 s on 4 vCPUs (AMD EPYC).", "BoltzTraP2, band interpolation and Boltzmann transport (18 atoms, 10 bands, 583 irreducible k-points): 17 s on 4 vCPUs (AMD EPYC).", "Together these used 1.8 vCPU-hours."]}}